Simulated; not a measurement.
{"material": "HfSi on α-Ga₂O₃(11-20)", "family": "contacts to zinc oxide and gallium oxide", "design": {"semiconductor": "alpha-Ga2O3", "face": "(11-20)", "contact": "HfSi"}, "name": "HfSi on α-Ga₂O₃(11-20)", "semiconductor": "alpha-Ga2O3", "semiconductor_face": "(11-20)", "contact": "HfSi", "contact_structure": "FeB type", "contact_space_group": "Pnma", "spin": "none, so any magnetic order is left out", "terminating_element": null, "segregated_element": null, "method": "Periodic cells of alternating semiconductor and contact, each with two interfaces and its own orientation of the contact, which takes the strain. The learned potential PET-MAD chose each cell's endings and arrangement. Our DFT code then relaxed all but the semiconductor's middle in r²SCAN (PAW, 480 eV). A barrier joins r²SCAN's Fermi level to the bulk's HSE06 band edges through the electrostatic potential in that middle, with spin–orbit coupling in the valence edge. It and the interface energy are means of the cell's two interfaces. The interface energy is against the bulk semiconductor and the strained contact, whose strain energy is the learned potential's, at the chemical potentials given, which are in the middle of any range that is left free, and against the pure element for any added atoms. That with no reservoir has each cell at the potentials that favour it least, of those that the two crystals allow. A relaxation has settled once its forces are under 0.12 eV/Å and the next step promises under 0.03 eV, or once they are under 0.35 eV/Å and two steps have gained under 0.03 eV.", "check_against_measurements": {"summary": "This method failed its comparison with measurements on such contacts. Against published electron barriers of 28 contacts on ZnO and β-Ga₂O₃, it was 0.57 eV off (root mean square), and 0.28 eV too low on average. The difference between two contacts was 0.75 eV off, which is worse than the 0.25 eV of predicting none, as it makes barriers vary with the metal far more than measured ones do. Compounds and interface energies are unchecked. That comparison came before the search was made to favour stoichiometric faces, and a rerun of most of its cases was still worse than predicting none. The calculated gaps of ZnO and β-Ga₂O₃ are only 2.50 and 4.19 eV, against a measured 3.35 (as quoted in Allen's thesis, University of Canterbury, 2008) and 4.88 (as quoted by Mock et al., Physical Review B 96, 245205, 2017), so hole barriers are probably too low. So these values are this method's, and aren't known to be a real contact's.", "properties": {}}, "notes": ["every interface is clean and at 0 K; the search lets the outer 3 to 4 Å of each crystal mix, which for a reactive metal can take up most or all of the contact, as that may be only 11 Å thick", "the search is short and can miss the lowest arrangement, and the barriers have no image lowering or band bending", "the k-mesh is shifted to leave out the zone's centre, so states at a band's very edge aren't sampled; a negative barrier means that the Fermi level lies in the band, and its size is rough", "VASP supplied the band edges' small steps from the k-mesh to the true extrema, and the spin–orbit shift", "in choosing the cells, any more or less O than a stoichiometric face has was priced at whichever end of the semiconductor's range of chemical potentials favours it least"], "caution": "Some of these results are doubtful; see the notes after them.", "electron_barrier_eV": 0.13, "hole_barrier_eV": 4.5, "hse06_band_gap_eV": 4.62, "interface_energy_J_per_m2": -3.14, "interface_energy_with_no_reservoir_J_per_m2": 0.43, "values_are": "means over the cells", "cells_without_a_result": 0, "barrier_standard_error_eV": 0.57, "barrier_standard_error_is": "from the difference between a cell's two interfaces", "chemical_potentials_against_the_elements_eV": {"Ga": -2.59, "O": -1.72, "Hf": -0.86, "Si": -0.86}, "cells": [{"contact_face": "(100)", "contact_strains_percent": [4.4, -6.0], "area_angstrom2": 38.7, "formula": "Ga32Hf20O56Si16", "electron_barrier_eV": 0.13, "hole_barrier_eV": 4.5, "interface_energy_J_per_m2": -3.14, "rough_electron_barriers_at_the_semiconductors_upper_and_lower_faces_from_the_field_in_its_middle_eV": [0.69, -0.44], "depth_of_the_deepest_atom_whose_bonding_differs_from_the_bulks_angstrom": 4.3, "k_mesh": [6, 4, 1], "largest_force_eV_per_angstrom": 0.1, "relaxation_settled": true, "thickest_mixed_layer_angstrom": 0.5, "contact_atoms": 36, "contact_atoms_over_3.6_angstrom_from_the_semiconductors": 19, "structure_from_the_learned_potential": {"lattice_angstrom": [[5.325, 0.0, 0.0], [0.659, 7.264, 0.0], [0.546, 2.116, 37.565]], "species": ["Si", "Si", "Si", "Si", "Hf", "Hf", "Hf", "Hf", "O", "O", "O", "O", "O", "O", "O", "Ga", "Ga", "Ga", "Ga", "O", "O", "O", "O", "O", "O", "Ga", "Ga", "Ga", "Ga", "O", "O", "O", "O", "O", "O", "Ga", "Ga", "Ga", "Ga", "O", "O", "O", "O", "O", "O", "Ga", "Ga", "Ga", "Ga", "O", "O", "O", "O", "O", "O", "Ga", "Ga", "Ga", "Ga", "O", "O", "O", "O", "O", "O", "Ga", "Ga", "Ga", "Ga", "O", "O", "O", "O", "O", "O", "Ga", "Ga", "Ga", "Ga", "O", "O", "O", "O", "O", "O", "Ga", "Ga", "Ga", "Ga", "O", "O", "O", "O", "O", "O", "Hf", "Hf", "Hf", "O", "Hf", "Si", "Si", "Si", "Si", "Hf", "Hf", "Hf", "Hf", "Si", "Si", "Si", "Si", "Hf", "Hf", "Hf", "Hf", "Si", "Si", "Si", "Si", "Hf", "Hf", "Hf", "Hf"], "cartesian_positions_angstrom": [[5.192, 0.706, -13.876], [5.418, 4.327, -13.785], [1.562, 2.498, -13.306], [1.798, 6.124, -13.276], [4.045, 2.4, -12.109], [4.314, 6.111, -11.914], [1.217, 0.832, -11.2], [1.529, 4.357, -11.242], [3.585, 4.175, -11.144], [4.475, 0.561, -10.96], [0.346, 2.706, -10.604], [2.631, 6.359, -10.433], [5.374, 5.465, -10.035], [2.606, 1.732, -9.839], [2.033, 4.172, -9.233], [3.988, 4.47, -9.132], [4.059, 1.103, -8.907], [1.588, 6.034, -8.712], [1.237, 2.573, -8.683], [0.55, 0.655, -8.583], [4.656, 2.937, -8.174], [3.294, 5.617, -7.788], [0.619, 5.455, -7.204], [3.484, 0.736, -7.098], [2.034, 2.828, -6.975], [4.437, 6.185, -6.322], [4.04, 2.575, -6.301], [2.006, 4.679, -6.196], [1.729, 1.055, -6.104], [3.872, 4.318, -5.547], [2.479, 6.554, -5.485], [5.472, 1.769, -5.342], [2.85, 1.834, -4.727], [1.199, 4.325, -4.516], [5.115, 6.546, -4.553], [1.357, 2.582, -3.738], [4.298, 1.05, -3.738], [4.627, 4.682, -3.738], [1.687, 6.214, -3.738], [0.873, 0.713, -2.982], [4.781, 2.919, -2.982], [3.157, 5.448, -2.76], [5.819, 5.448, -2.225], [3.536, 0.713, -2.003], [2.119, 2.919, -2.003], [4.349, 6.214, -1.246], [1.965, 4.682, -1.246], [1.635, 1.05, -1.246], [4.019, 2.582, -1.246], [3.865, 4.345, -0.489], [2.449, 6.551, -0.489], [5.49, 1.816, -0.267], [2.827, 1.816, 0.267], [1.203, 4.345, 0.489], [5.111, 6.551, 0.489], [1.357, 2.582, 1.246], [4.298, 1.05, 1.246], [4.627, 4.682, 1.246], [1.687, 6.214, 1.246], [0.873, 0.713, 2.003], [4.781, 2.919, 2.003], [3.157, 5.448, 2.225], [0.494, 5.448, 2.76], [3.536, 0.713, 2.982], [2.119, 2.919, 2.982], [4.349, 6.214, 3.738], [1.965, 4.682, 3.738], [1.635, 1.05, 3.738], [4.019, 2.582, 3.738], [3.868, 4.342, 4.509], [2.458, 6.558, 4.532], [5.491, 1.804, 4.751], [2.82, 1.814, 5.286], [1.227, 4.346, 5.51], [5.115, 6.537, 5.514], [4.306, 1.05, 6.202], [4.654, 4.677, 6.197], [1.703, 6.226, 6.249], [1.364, 2.573, 6.259], [4.783, 2.933, 6.974], [0.853, 0.709, 7.086], [3.184, 5.451, 7.257], [0.538, 5.436, 7.79], [3.487, 0.75, 7.967], [2.078, 2.937, 8.048], [4.358, 6.255, 8.62], [3.969, 2.56, 8.62], [1.993, 4.728, 8.791], [1.56, 1.082, 8.855], [3.87, 4.269, 9.476], [2.575, 6.555, 9.666], [5.352, 1.84, 9.718], [5.298, 6.449, 10.291], [2.724, 1.841, 10.37], [1.408, 4.344, 10.686], [4.304, 0.94, 11.263], [4.724, 4.582, 11.256], [1.979, 6.122, 11.79], [0.913, 0.826, 12.071], [1.82, 2.74, 12.097], [4.596, 2.837, 13.223], [4.738, 6.316, 13.255], [3.147, 4.593, 13.719], [3.06, 1.034, 13.824], [0.692, 4.572, 14.709], [0.416, 0.906, 14.618], [3.193, 2.792, 15.77], [3.495, 6.37, 15.756], [0.438, 2.777, 16.654], [0.758, 6.449, 16.663], [2.045, 4.6, 17.297], [1.746, 0.958, 17.277], [4.635, 4.629, 18.203], [4.31, 1.004, 18.22], [1.809, 2.814, 19.255], [2.133, 6.454, 19.271], [4.574, 2.781, 20.194], [4.877, 6.408, 20.189], [3.26, 4.606, 20.802], [2.935, 0.996, 20.802], [0.691, 4.595, 21.725], [0.356, 0.937, 21.724], [3.205, 2.748, 22.799], [3.475, 6.4, 22.747]]}, "structure_relaxed_in_r2scan": {"lattice_angstrom": [[5.325, 0.0, 0.0], [0.659, 7.264, 0.0], [0.517, 2.081, 37.472]], "species": ["Si", "Si", "Si", "Si", "Hf", "Hf", "Hf", "Hf", "O", "O", "O", "O", "O", "O", "O", "Ga", "Ga", "Ga", "Ga", "O", "O", "O", "O", "O", "O", "Ga", "Ga", "Ga", "Ga", "O", "O", "O", "O", "O", "O", "Ga", "Ga", "Ga", "Ga", "O", "O", "O", "O", "O", "O", "Ga", "Ga", "Ga", "Ga", "O", "O", "O", "O", "O", "O", "Ga", "Ga", "Ga", "Ga", "O", "O", "O", "O", "O", "O", "Ga", "Ga", "Ga", "Ga", "O", "O", "O", "O", "O", "O", "Ga", "Ga", "Ga", "Ga", "O", "O", "O", "O", "O", "O", "Ga", "Ga", "Ga", "Ga", "O", "O", "O", "O", "O", "O", "Hf", "Hf", "Hf", "O", "Hf", "Si", "Si", "Si", "Si", "Hf", "Hf", "Hf", "Hf", "Si", "Si", "Si", "Si", "Hf", "Hf", "Hf", "Hf", "Si", "Si", "Si", "Si", "Hf", "Hf", "Hf", "Hf"], "cartesian_positions_angstrom": [[5.201, 0.746, -13.816], [5.399, 4.32, -13.738], [1.607, 2.558, -13.26], [1.82, 6.158, -13.237], [4.009, 2.403, -11.994], [4.346, 6.106, -11.858], [1.233, 0.849, -11.209], [1.535, 4.398, -11.212], [3.598, 4.204, -11.083], [4.504, 0.565, -10.872], [0.358, 2.707, -10.544], [2.611, 6.375, -10.367], [5.355, 5.487, -9.928], [2.629, 1.745, -9.813], [2.031, 4.186, -9.184], [3.97, 4.466, -9.101], [4.092, 1.095, -8.9], [1.57, 6.049, -8.696], [1.244, 2.578, -8.688], [0.581, 0.677, -8.4], [4.654, 2.939, -8.134], [3.264, 5.574, -7.697], [0.619, 5.474, -7.153], [3.481, 0.73, -7.07], [2.037, 2.834, -6.942], [4.438, 6.195, -6.307], [4.029, 2.569, -6.3], [2.023, 4.687, -6.2], [1.699, 1.046, -6.143], [3.876, 4.303, -5.498], [2.484, 6.567, -5.443], [5.466, 1.778, -5.304], [2.834, 1.814, -4.707], [1.209, 4.332, -4.49], [5.112, 6.542, -4.517], [1.357, 2.582, -3.738], [4.298, 1.05, -3.738], [4.627, 4.682, -3.738], [1.687, 6.214, -3.738], [0.873, 0.713, -2.982], [4.781, 2.919, -2.982], [3.157, 5.448, -2.76], [5.819, 5.448, -2.225], [3.536, 0.713, -2.003], [2.119, 2.919, -2.003], [4.349, 6.214, -1.246], [1.965, 4.682, -1.246], [1.635, 1.05, -1.246], [4.019, 2.582, -1.246], [3.865, 4.345, -0.489], [2.449, 6.551, -0.489], [5.49, 1.816, -0.267], [2.827, 1.816, 0.267], [1.203, 4.345, 0.489], [5.111, 6.551, 0.489], [1.357, 2.582, 1.246], [4.298, 1.05, 1.246], [4.627, 4.682, 1.246], [1.687, 6.214, 1.246], [0.873, 0.713, 2.003], [4.781, 2.919, 2.003], [3.157, 5.448, 2.225], [0.494, 5.448, 2.76], [3.536, 0.713, 2.982], [2.119, 2.919, 2.982], [4.349, 6.214, 3.738], [1.965, 4.682, 3.738], [1.635, 1.05, 3.738], [4.019, 2.582, 3.738], [3.872, 4.347, 4.478], [2.454, 6.55, 4.496], [5.488, 1.805, 4.709], [2.821, 1.815, 5.246], [1.217, 4.333, 5.467], [5.125, 6.545, 5.47], [4.304, 1.05, 6.217], [4.656, 4.672, 6.203], [1.707, 6.223, 6.249], [1.364, 2.57, 6.261], [4.774, 2.921, 6.95], [0.867, 0.716, 7.028], [3.19, 5.448, 7.192], [0.542, 5.431, 7.735], [3.494, 0.736, 7.93], [2.093, 2.942, 7.996], [4.354, 6.235, 8.624], [3.978, 2.568, 8.663], [1.994, 4.711, 8.781], [1.567, 1.084, 8.844], [3.884, 4.318, 9.449], [2.57, 6.544, 9.565], [5.381, 1.84, 9.676], [5.319, 6.453, 10.246], [2.8, 1.887, 10.28], [1.384, 4.326, 10.625], [4.295, 0.913, 11.287], [4.708, 4.665, 11.318], [1.969, 6.107, 11.693], [0.986, 0.785, 11.792], [1.74, 2.694, 12.011], [4.598, 2.806, 13.222], [4.82, 6.392, 13.314], [3.135, 4.603, 13.682], [2.961, 1.031, 13.833], [0.676, 4.558, 14.697], [0.344, 0.944, 14.734], [3.199, 2.788, 15.796], [3.489, 6.376, 15.783], [0.429, 2.792, 16.677], [0.737, 6.416, 16.674], [2.054, 4.609, 17.316], [1.732, 0.962, 17.308], [4.627, 4.632, 18.184], [4.308, 1.007, 18.19], [1.82, 2.82, 19.271], [2.132, 6.454, 19.296], [4.581, 2.781, 20.155], [4.872, 6.42, 20.152], [3.255, 4.595, 20.784], [2.92, 0.987, 20.801], [0.689, 4.591, 21.649], [0.343, 0.935, 21.7], [3.204, 2.767, 22.765], [3.468, 6.388, 22.707]]}}], "notes_on_the_results": {"notes": ["in cell 1 one or more of the contact's atoms have at least four O neighbours, as in their oxide, which the mixed layer's thickness can miss; the barrier is that of this reacted interface", "in cell 1 the two interfaces together hold much more O than the semiconductor's formula gives, as the search could add and remove atoms; a real contact with less O to draw on could have another barrier", "at electron barriers under 0.27 eV the Fermi level is inside r²SCAN's own conduction band, whose electrons may hold the barrier up", "a negative interface energy may mean that the two crystals gain by reacting, or may come from where a free chemical potential was put in its range. The barrier is that of the arrangements found, and another search could give a different one", "the search could add or remove atoms at the chemical potentials given, as if from a reservoir, and the interface energy includes what that gained; had the two crystals been their only source, with pure elements left over, the same cells would give 0.43 J/m², or less if those elements reacted in turn"]}, "run_times": ["structure search with the learned potential PET-MAD (124 atoms): 578 s on 16 vCPUs (Intel Xeon).", "r²SCAN relaxation in our DFT code (124 atoms): 204 s on 16 vCPUs (AMD EPYC).", "r²SCAN single point in our DFT code (124 atoms): 570 s on 16 vCPUs (AMD EPYC)."]}